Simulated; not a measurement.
{"formula": "Co2Ge3Se3", "space_group": "R-3", "property": "refractive index and optical absorption", "method": {"name": "r²SCAN by independent particles, moved to HSE06's gap, without excitons, local fields, phonons or spin–orbit coupling", "program": "dft", "known_error": "In our tests on 54 crystals with direct gaps over 1.2 eV, it missed the refractive index measured below the gap by 3% on average, while Abbe numbers were about a quarter too high, and absorption near the edge was often only half the measured."}, "notes": ["The onsets share the error of HSE06's gap. In our tests on eight compounds of Cr, Fe, Co or Ni without moments, HSE06's gap was always wider than the measured one, by 0.5 to 2.3 eV, about as much as it lay above plain r²SCAN's."], "caution": "Some of these results are doubtful; see the notes after them.", "values": {"refractive_index_at_long_wavelengths": 3.92, "electronic_permittivity": 15.4, "refractive_index_at_589_nm": 5.07, "refractive_index_at_589_nm_by_polarisation": {"across c": 5.06, "along c": 5.09}, "birefringence_at_long_wavelengths": 0.008, "birefringence_at_589_nm": 0.023, "abbe_number": null, "onset_of_direct_absorption_at_1_per_μm_eV": 1.35, "onset_above_band_gap_eV": 0.2, "onset_of_direct_absorption_at_10_per_μm_eV": 2.17, "direct_absorption_at_589_nm_per_μm": 7.9, "efficiency_of_an_ideal_solar_cell_0.5_μm_thick_by_direct_absorption_percent": 26.4}, "structure": {"cell": {"a": 11.719, "c": 14.382}, "sites": [["Co", "6c", 0, 0, 0.2499], ["Co", "18f", 0.0009, 0.5001, 0.2517], ["Ge", "18f", 0.004, 0.167, 0.8396], ["Ge", "18f", 0.0575, 0.7864, 0.4433], ["Se", "18f", 0.0186, 0.1803, 0.3344], ["Se", "18f", 0.0541, 0.601, 0.6006]], "relaxed_in": "r²SCAN", "starting_structure": "a calculated one from the Materials Project"}, "ground_state": {"method": "r²SCAN", "program": "dft", "energy_above_hull_meV_per_atom": 0, "magnetic_order": "none"}, "notes_on_the_results": {"notes": ["Every transition is moved up by 0.53 eV, which makes the least direct gap 1.28 eV, as in HSE06. The band gap in HSE06 is 1.15 eV, and without phonons nothing is absorbed between the two.", "The transition across r²SCAN's least direct gap, at Γ, is allowed: its Kane energy 2|p|²/m is 1.52 eV, as a mean over polarisations (2.3 across c and 0.00 along c). That is summed over the 2 transitions within about 0.03 eV of the lowest.", "The polarisations' onsets lie close together: their spread, from where one reaches 1 per μm to where all do, is 0.06 eV.", "Up to 8 eV, the mean ε₂, smoothed by 0.1 eV, has a peak of 24 at 3.1 eV.", "Light of 589 nm lies above the direct gap, so the index there is the real part of a complex one, which we haven't tested and which can change fast with the wavelength. The mean index rises by 0.6604 from 656 to 486 nm, for an Abbe number of 6.2, which doesn't count, since the crystal absorbs at or near those wavelengths.", "Sunlight (AM1.5G) offers 42.4 mA/cm² above the band gap of 1.15 eV, of which a film 500 nm thick on a mirror, with no reflection at its front, absorbs 33.7 by direct transitions. With only the radiative loss of a perfect absorber with that gap, a film's efficiency would be 26.4%.", "If this gap lies between the filled and the empty d levels of Co, HSE06 may overstate it, since in pyrite it sets such levels over 1 eV farther apart than GW does (Zhang and Jiang, 2021, Front. Chem. 9, 747972). The onsets would then be too high, and the index too low.", "The remaining notes are on the crystal's structure and ground state.", "At its size, the gap in r²SCAN is typically 20 to 40% too narrow, by our tests, and can be under half the real one."]}, "run_times": {"this_property": ["HSE06 single point with band energies (32 atoms, 32 k-points, bands at 1 k-point): 73 s on 32 vCPUs (AMD EPYC).", "HSE06 single point (32 atoms, 32 k-points): 60 s on 32 vCPUs (AMD EPYC).", "r²SCAN single point with independent-particle optics (32 atoms, 54 k-points, 401 bands, k·p interpolation between the k-points): 68 s on 16 vCPUs (AMD EPYC).", "r²SCAN single point with independent-particle optics (32 atoms, 54 k-points, 1 k-point for the optics, 84 empty bands): 36 s on 16 vCPUs (AMD EPYC).", "Together these used 99 vCPU-minutes."]}}